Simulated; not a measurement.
{"formula": "Na3CrV2S6", "space_group": "C2/m", "property": "effective masses", "method": {"name": "r²SCAN without spin–orbit coupling or phonons, as the bare bands' conductivity masses, averaged over each edge's carriers at 300 K", "program": "The DFT code and BoltzTraP2 26.3.1", "known_error": "We have no test on magnets, whose masses depend strongly on the functional."}, "notes": ["A carrier's mass is the harmonic mean over directions.", "The distance to the next band is the least at one k-point, among the states within 0.1 eV of the edge.", "A density-of-states mass is that of one band with both spins which would hold as many carriers.", "The moments are held in their order, which a real crystal may have lost at 300 K. Another order, even of nearly the same energy, can halve or double a heavy mass.", "Values are capped at 50 mₑ. A heavier mass is only rough, and the interpolation's noise can make it far too light.", "Coordinates of k are in the reciprocal axes of the conventional cell.", "The remaining notes are on the crystal's structure and ground state.", "r²SCAN can choose the wrong magnetic order, or give one to a crystal that really has none."], "caution": "Some of these results are doubtful; see the notes after them.", "values": {"electron_mass_mₑ": 1.3, "electron_masses_by_direction_mₑ": {"along a": 0.57, "along b": 1.8, "normal to the ab plane": "over 50"}, "electron_density_of_states_mass_mₑ": 1.8, "effective_density_of_conduction_states_at_300_K_per_cm3": 6e+19, "conduction_bottom_at": "Γ", "distance_to_the_next_conduction_band_of_its_spin_eV": 0.45, "distance_to_the_conduction_bottom_of_the_other_spin_eV": 0.95, "hole_mass_mₑ": 1.6, "hole_masses_by_direction_mₑ": {"along b": 1.2, "at 5° from a": 1.5, "at 5° from the normal to the ab plane": 2.5}, "hole_density_of_states_mass_mₑ": 2.8, "effective_density_of_valence_states_at_300_K_per_cm3": 1.2e+20, "valence_top_at": "near k = (0.23, 0.48, 0.35)", "distance_to_the_next_valence_band_of_its_spin_eV": 0.12, "distance_to_the_valence_top_of_the_other_spin_eV": 0.72}, "structure": {"cell": {"a": 6.23, "b": 10.692, "c": 6.827, "beta": 107.69}, "sites": [["Na", "2a", 0, 0, 0], ["Na", "4g", 0, 0.3308, 0], ["Cr", "2d", 0, 0.5, 0.5], ["V", "4h", 0, 0.1623, 0.5], ["S", "4i", 0.2404, 0, 0.7068], ["S", "8j", 0.2312, 0.3343, 0.7033]], "relaxed_in": "r²SCAN", "starting_structure": "a calculated one from the Alexandria database"}, "ground_state": {"method": "r²SCAN", "program": "dft", "energy_above_hull_meV_per_atom": 4, "magnetic_order": "ferromagnetic", "kind_of_order_is_decided_in_this_method": false}, "notes_on_the_results": {"notes": ["Electrons, whose edge lies at Γ: 0.57 mₑ along a, 1.76 along b and 180 normal to the ab plane, with a harmonic mean of 1.29. Their density-of-states mass, that of one band with both spins which would hold as many carriers as all their valleys do, is 1.80 mₑ. At the edge's own wavevector, the next band of its spin lies 0.68 eV higher. Among the states within 0.1 eV of the edge, that vertical distance falls to about 0.45 eV. The other spin's edge lies about 0.95 eV higher.", "HSE06 puts the valence top at Γ, so the holes' masses may differ from these.", "The gap of these bands, 0.10 eV, is well under HSE06's, 1.74, but HSE06 can overstate the gaps of such compounds, so either may be the nearer.", "The real crystal may be a metal, without these band edges.", "The remaining notes are on the crystal's structure and ground state.", "The magnetic order is undecided, since the lowest states are too close to rank with confidence.", "The gap depends on the order: in r²SCAN and on the same k-points, another state, with opposed spins and no net moment, has a gap that is 0.11 eV wider.", "Calculated moments can open a gap as narrow as this crystal's in one that is really a metal, as r²SCAN's do in TaSe₂, though a real gap may also be wider."]}, "run_times": {"this_property": ["r²SCAN single point with band energies, 6 runs (12 atoms, 8×8×8 k-mesh, spin-polarised): from 30 s (bands at 1 k-point) to 62 s (bands at 320 k-points) on 16 vCPUs (Intel Xeon), summing to 4.4 min.", "BoltzTraP2, band interpolation and Boltzmann transport (12 atoms, 5 bands, 587 irreducible k-points): 5 s on 4 vCPUs (AMD EPYC).", "Together these used 70 vCPU-minutes."]}}